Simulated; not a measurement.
{"formula": "CaMg3Ir", "space_group": "P2_1/m", "property": "Bader charges", "method": {"name": "r²SCAN, with Bader's analysis of the density", "program": "our DFT code", "known_error": "In our tests on over 100 crystals, our DFT code's and VASP's mean charges of an element differed by 0.01 e in the median, and by about 0.3 e at most, in perchlorates, where our DFT code's match a calculation with all the electrons."}, "notes": ["Sites are numbered by element in the order of the structure's list, and are given only where an element's atoms differ by 0.05 e or more.", "A Bader charge is not an oxidation state: in a salt it's usually smaller, and in an alloy it also counts how the atoms share the space.", "Our own script averages the atoms' charges, and gives any maximum of the density on a bond between two like atoms of a non-metal or metalloid to those atoms.", "Electrons between the atoms, as in an electride, count as an atom's unless the density has a maximum there.", "The values leave out spin–orbit coupling."], "values": {"mean_charges_e": {"Ca": 1.33, "Mg": 0.79, "Ir": -3.69}, "charges_of_unlike_sites_e": {"Mg1": 0.35, "Mg2": 1.01}, "mean_basin_volumes_Å3": {"Ca": 14.9, "Mg": 16.5, "Ir": 49.0}}, "structure": {"cell": {"a": 5.591, "b": 5.975, "c": 7.215, "beta": 109.77}, "sites": [["Ca", "2e", 0.0888, 0.25, 0.3998], ["Mg", "2e", 0.0245, 0.25, 0.8722], ["Mg", "4f", 0.4873, 0.0011, 0.2129], ["Ir", "2e", 0.6491, 0.25, 0.5378]], "relaxed_in": "r²SCAN", "starting_structure": "a calculated one from the Alexandria database"}, "ground_state": {"method": "r²SCAN", "program": "our DFT code", "energy_above_hull_meV_per_atom": 98, "magnetic_order": "none"}, "run_times": {"this_property": ["Our DFT code, r²SCAN single point with Bader charges (10 atoms, 420 k-points): 18 s on 16 vCPUs (Intel Xeon)."]}}